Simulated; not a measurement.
{"formula": "AgCuS", "space_group": "Pnma", "property": "dielectric response", "method": {"name": "r²SCAN perturbation theory, at 0 K", "program": "dft"}, "notes": ["In our tests on crystals that have gaps under 1.5 eV and no Pb or Bi, the electronic permittivity was up to 40% off.", "Our six compounds of Cu had electronic permittivities 15 to 38% too high.", "The indices and the reflectance, at normal incidence, hold well below the gap and above the vibrations, and the polarisability is by Clausius and Mossotti's relation. A single permittivity is a mean over directions, and the single index and the reflectance follow from the mean electronic permittivity. The principal indices are listed lowest first, and the birefringence is their spread.", "Tensors have x along a and y in the plane of a and b, and a Born tensor is that of the atom at its site's listed position, with a row for each direction of the field.", "The listed frequencies are harmonic, at Γ and transverse, with each degenerate set given once. Stability away from Γ wasn't calculated.", "The remaining notes are on the crystal's structure and ground state.", "A measured crystal that otherwise matches it is reported with a distortion to a lower symmetry, which the calculated one lacks.", "r²SCAN puts Cu's and Ag's filled d levels too high, so such a compound's gap is typically 0.6 to 1.1 eV too narrow, and can close."], "caution": "Some of these results are doubtful; see the notes after them.", "structure": {"cell": {"a": 8.156, "b": 3.98, "c": 6.577}, "sites": [["Ag", "4c", 0.0127, 0.25, 0.1787], ["Cu", "4c", 0.24, 0.25, 0.8015], ["S", "4c", 0.2268, 0.25, 0.4519]], "relaxed_in": "r²SCAN", "starting_structure": "a measured one from the Crystallography Open Database"}, "values": {"static_permittivity": 16.0, "electronic_permittivity": 10.5, "ionic_permittivity": 5.44, "refractive_index": 3.25, "principal_refractive_indices": [2.973, 3.278, 3.474], "birefringence": 0.501, "reflectance_below_the_gap": 0.28, "electronic_polarisability_Å3_per_formula_unit": 9.7, "static_permittivity_tensor": [[11.9, 0, 0], [0, 14.1, 0], [0, 0, 21.9]], "electronic_permittivity_tensor": [[8.84, 0, 0], [0, 10.7, 0], [0, 0, 12.1]], "born_charges_e": [{"site": "Ag", "mean": 0.96, "tensor": [[1.18, 0, 0.03], [0, 0.61, 0], [-0.4, 0, 1.09]]}, {"site": "Cu", "mean": 0.71, "tensor": [[0.04, 0, -0.02], [0, 0.97, 0], [0.31, 0, 1.1]]}, {"site": "S", "mean": -1.66, "tensor": [[-1.22, 0, -0.03], [0, -1.58, 0], [-0.29, 0, -2.19]]}], "infrared_active_frequencies_cm-1": [31, 45, 59, 80, 100, 138, 142, 208, 262, 267, 288, 337], "permittivity_that_each_adds": [0.78, 2.33, 0.8, 0.02, 0.0, 0.12, 0.01, 0.24, 0.58, 0.24, 0.32, 0.0], "other_optical_frequencies_cm-1": [31, 40, 47, 48, 54, 55, 55, 57, 63, 70, 81, 100, 123, 147, 252, 256, 266, 291, 319, 325, 343], "highest_polar_longitudinal_frequency_cm-1": 337}, "ground_state": {"method": "r²SCAN", "program": "dft", "energy_above_hull_meV_per_atom": 17, "magnetic_order": "none"}, "notes_on_the_results": {"notes": ["The k-mesh may be coarse for the vibrations. It wasn't refined further, since a small error in their forces would change the static permittivity by under 4%.", "The least direct gap is only 0.65 eV in r²SCAN, whose gaps are usually too narrow, so the electronic permittivity and the figures that grow with it may be too large. In our tests r²SCAN's ε∞ was 7% above measurement in GaAs, but 29% in Cu₂O, whose band edge has d states.", "Of the 5.44 that the ions add to the mean permittivity, 2.33 comes from the vibration at 45 cm⁻¹ (kinetic energy 63% Ag, 27% Cu and 11% S), 0.80 from that at 59 cm⁻¹ (47% Ag, 33% Cu and 20% S) and 0.78 from that at 31 cm⁻¹ (95% Ag). The polar vibrations' mean frequency, weighted by what each adds and taken over inverse squares, is 49 cm⁻¹.", "The lowest optical vibration's kinetic energy is 95% Ag, and the highest one's 94% S.", "The structure's symmetry forbids piezoelectricity.", "The remaining notes are on the crystal's structure and ground state.", "The crystal's relaxation began in space group Pmc2_1 with 12 atoms in the primitive cell, and ended within 0.03 Å of the higher symmetry of space group Pnma."], "on_the_method": {"known_error": "In our tests against measurements, in r²SCAN, electronic permittivities over 5, in transition metals' compounds, were typically 16% too high (12 crystals), and static ones under 20 in those compounds were 13% off (10, mostly measured at room temperature)."}}, "run_times": {"this_property": ["r²SCAN DFPT Γ-point phonons, permittivity and Born charges with their ground state (12 atoms, 200 k-points, further k-points of its own for the field's response): 2.1 min on 16 vCPUs (AMD EPYC)."]}}